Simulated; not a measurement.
{"formula": "CsHgBr3", "space_group": "P3_121", "property": "Bader charges", "method": {"name": "r²SCAN+rVV10, with Bader's analysis of the density", "program": "our DFT code", "known_error": "In our tests on over 100 crystals, our DFT code's and VASP's mean charges of an element differed by 0.01 e in the median, and by about 0.3 e at most, in perchlorates, where our DFT code's match a calculation with all the electrons."}, "notes": ["Sites are numbered by element in the order of the structure's list, and are given only where an element's atoms differ by 0.05 e or more.", "A Bader charge is not an oxidation state: in a salt it's usually smaller, and in an alloy it also counts how the atoms share the space.", "Our own script averages the atoms' charges, and gives any maximum of the density on a bond between two like atoms of a non-metal or metalloid to those atoms.", "The values leave out spin–orbit coupling.", "The remaining notes are on the crystal's structure and ground state.", "The gap of a halide in r²SCAN+rVV10 is typically 25 to 35% too narrow, by our tests."], "values": {"mean_charges_e": {"Cs": 0.87, "Hg": 0.71, "Br": -0.53}, "charges_of_unlike_sites_e": {"Br1": -0.61, "Br2": -0.48}, "mean_basin_volumes_Å3": {"Cs": 41.1, "Hg": 22.1, "Br": 38.7}}, "structure": {"cell": {"a": 8, "c": 9.722}, "sites": [["Cs", "3a", 0.3018, 0, "1/3"], ["Hg", "3b", 0.3299, 0, "5/6"], ["Br", "3a", 0.7902, 0, "1/3"], ["Br", "6c", 0.2429, 0.7341, 0.0092]], "relaxed_in": "r²SCAN+rVV10", "starting_structure": "a calculated one from the Materials Cloud three-dimensional crystals database, as copied in the data set Massive Atomic Diversity"}, "ground_state": {"method": "r²SCAN+rVV10", "program": "our DFT code", "energy_above_hull_meV_per_atom": 0, "magnetic_order": "none"}, "run_times": {"this_property": ["Our DFT code, r²SCAN+rVV10 single point with Bader charges (15 atoms, 100 k-points): 11 s on 16 vCPUs (AMD EPYC)."]}}